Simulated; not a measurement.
{"formula": "TiCuAs2", "space_group": "P4/nmm", "property": "optical response and colour of a metal", "method": {"name": "r²SCAN", "program": "dft", "known_error": "In our tests on 21 metals, its reflectance near 633 nm missed the measured one by 4 percentage points in the median, but by 19 to 28 in copper, TiN and AuAl₂, and in an earlier test by 38 in VN."}, "notes": ["The spectrum is that of independent particles, without local fields or spin–orbit coupling. The free electrons' damping isn't calculated, but taken as 0.1 eV. The transitions between bands are smeared by 0.1 eV, and their lifetimes, which would smooth peaks and dips, are left out.", "A reflectance is a flat surface's at normal incidence, and the colour is that of its mirror reflection in daylight. They and ε are means over polarisations. The film is free-standing and has that mean ε, and the sunlight is AM1.5G. The sphere is far smaller than the wavelength, and a value for a range is a mean over photon energy. The dip is the lowest clear local minimum from 390 to 750 nm, and its place is only rough.", "r²SCAN puts the filled d bands of Cu too high, so any transitions from them begin too low, in a true metal by some tenths of an eV.", "The lowest plasmon is taken as the first energy at which ε₁ rises through zero with an ε₂ under 2, or under 5 if that zero is sharp. The strongest peak of energy loss can lie far higher. Over 8 eV ε₁ often grazes zero, so the plasmon can be many eV wide, and another zero could have counted. Its energy hasn't been tested against measurement."], "structure": {"origin_choice": 2, "cell": {"a": 3.684, "c": 9.18}, "sites": [["Ti", "2c", 0.25, 0.25, 0.2859], ["Cu", "2a", 0.75, 0.25, 0], ["As", "2b", 0.75, 0.25, 0.5], ["As", "2c", 0.25, 0.25, 0.8165]], "relaxed_in": "r²SCAN", "starting_structure": "a calculated one from the Alexandria database"}, "values": {"unscreened_plasma_energy_of_free_electrons_eV": 3.86, "least_unscreened_plasma_energy_over_polarisations_eV": 2.31, "polarisation_of_plasmon_and_onset": "across c", "lowest_plasmon_eV": 18.8, "interband_onset_eV": null, "reflectance_percent": {"450 nm": 51, "550 nm": 54, "633 nm": 58, "650 nm": 59}, "permittivity_at_633_nm": {"ε1": -0.87, "ε2": 25}, "dip_in_reflectance": {"wavelength_nm": 440, "reflectance_percent": 51}, "interband_ε2": {"0.5 eV": 23, "0.75 eV": 32, "1 eV": 38, "1.25 eV": 33, "1.5 eV": 34, "2 eV": 24, "3 eV": 21, "5 eV": 9.7}, "plasmonic_quality_−ε1/ε2_at_633_nm": 0.03, "colour_CIELAB": {"L*": 79, "a*": 2, "b*": 3, "C*": 4}, "sunlight_absorbed_by_an_opaque_piece_percent": 42, "daylight_through_a_10_nm_film_percent": 20, "width_of_hyperbolic_range_eV": 0.0, "absorption_of_a_small_sphere_in_water_um2_per_um3": {"400 to 700 nm": 12, "700 to 1350 nm": 3.6}, "mean_interband_ε2_from_800_to_2500_nm": 33}, "ground_state": {"method": "r²SCAN", "program": "dft", "energy_above_hull_meV_per_atom": 82, "magnetic_order": "none"}, "notes_on_the_results": {"notes": ["The free electrons' plasma energy is 3.86 eV (4.4 across c and 2.3 along c). The plasmon is given for light polarised across c, where the crystal conducts best. That polarisation's ε₁ first rises through zero at 0.64 eV, but with an ε₂ of 35 that is too damped to count as a plasmon. The lowest zero that is sharp, or has little loss, is the plasmon at 18.80 eV.", "Up to 8 eV, the mean ε₂ of the transitions between bands has a local peak of 40 at 0.9 eV. For light polarised across c, the ε₂ of the transitions between bands is already over 1 at 0.3 eV, the lowest energy that is looked at, so no onset is given. A clear window, in which it stays under 1 just above the plasmon, is looked for only where the plasmon lies under 5 eV.", "At 633 nm, by axis, ε is 0.18 + 23i across c and −3.0 + 31i along c. Depending on the polarisation, it reflects 56% across c and 62% along c, a contrast of 7 points by the unrounded values.", "The absorption of a small sphere of it in water has no strong, clear peak between 0.5 and 5 eV, but rises to 53 μm² per μm³ by 5 eV. The sphere's plasmon needs ε₁ near −3.5 and a small ε₂.", "From 3.72 eV to 4.45 eV, ε₁ is negative for one polarisation and positive for another, and that is the widest of several such stretches. But to count as hyperbolic it has to be larger in size than ε₂ in both, and no such range is 0.05 eV wide. Within that stretch it comes nearest at 4.04 eV, where ε is −3.1 + 12i across c and 2.8 + 11i along c."]}, "run_times": {"this_property": ["r²SCAN single point with independent-particle optics (8 atoms, 486 k-points, 111 bands, k·p interpolation between the k-points): 83 s on 4 vCPUs (Intel Xeon)."]}}